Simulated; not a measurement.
{"material": "amorphous SiO₂/largely crystalline HfO₂ with an oxide layer of 50% Na and 50% Ti", "family": "dipole layers between amorphous silica and largely crystalline hafnia", "design": {"dopant": "Ti", "codopant": "Na", "share": 50}, "added_cations_1e14_per_cm2": {"Na": 3.63, "Ti": 3.63}, "method": "Learned potentials made this structure. NEP89 quenched the two films, and PET-MAD relaxed them, and then, with every mass set to 25 u, melted the middle of the stack at 5000 K, held it at 3200 K for 4.5 ps, cooled it to 1400 K in 9 ps and then to 100 K, and relaxed it. r²SCAN at 500 eV (PAW, Γ point, dipole correction) then relaxed it for up to 12 steps, towards 0.12 eV/Å. Atoms tagged 0 stayed where the potentials put them, and those tagged 2 moved as one body. The undoped stacks' and crystalline oxides' values were calculated beforehand in the DFT code, with the same PAW files. A threshold shift is the vacuum step of a blank, which is the same stack with a layer of HfO₂, less this stack's.", "check_against_measurements": "This method missed its check: for six elements, differences between mean shifts were 0.32 V off, where 0.25 was allowed and predicting no change gives 0.44. That supports a large change's direction, and not its size. The other quantities are unchecked. No measured shift was compared for Na. Measured with Ti alone, in other stacks: about +0.25 V for 1 nm of its oxide (Maeng et al., Applied Physics Letters 96, 082905, 2010).", "limits": "There is no silicon channel, gate metal or fixed charge, and the layer was put at the interface by hand. The potentials have no explicit long-range electrostatics. PET-MAD's energies favour large dipoles more than r²SCAN's do, so it probably exaggerates differences between layers. The slab's free faces can set its gap. The melt's height is fixed by an assumed volume for each oxide, which the added thickness mostly repeats.", "note": "This is one small glass. Its step scatters from glass to glass by 0.6 to 1.2 V, depending on the layer, so only the mean of many is a prediction. A state's shares are as the DFT code divides it among the atoms, and another division would give other shares.", "zero_of_the_shifts": "The blank only adds HfO₂ to HfO₂, which should shift nothing, yet its vacuum step lies 0.26 ± 0.05 V from that of the stack with no layer, for an unknown cause. So the zero of these shifts is unsure by about that much, and those from the blank were mostly more negative than the measured ones.", "threshold_shift_of_all_cells_V": {"mean": -0.97, "standard_error": 0.075, "cells": 127, "mean_from_the_stack_with_no_layer": -0.704}, "r2SCAN": {"vacuum_step_hafnia_less_silica_eV": -0.929, "slab_gap_eV": 2.985, "highest_filled_state_shares": {"O": 0.95, "Si": 0.03, "Hf": 0.01, "Na": 0.0, "Ti": 0.02}, "lowest_empty_state_shares": {"O": 0.23, "Si": 0.02, "Hf": 0.01, "Na": 0.0, "Ti": 0.74}, "threshold_shift_V": -0.998, "largest_force_left_eV_per_angstrom": 0.851, "dopants": {"Na": {"effective_coordination_number": 4.57, "oxygen_bond_angstrom": 2.436, "share_of_its_oxygens_on_Si": 0.61, "share_of_its_oxygens_on_Hf": 0.33}, "Ti": {"effective_coordination_number": 4.2, "oxygen_bond_angstrom": 1.87, "share_of_its_oxygens_on_Si": 0.5, "share_of_its_oxygens_on_Hf": 0.44}}, "Si_O_Si_bridges": 43, "oxygens_on_one_Si": 10, "O_O_bonds": 0}, "structure_from_the_learned_potentials": {"cell_angstrom": [10.5, 10.5, 29.0], "elements": "O O O O Si O O Si Si Si O O Si O O O O Si Si O O O O O Si Si O Si O O O O O Si Si Si O Si Si Si Si O O O O O O Si O O O O O O O O O O Si Si Si O O Si O O Si O O O Si O O O O O Hf O O Hf O O O O Hf O O O O O O O Hf O Hf O Hf O O Hf O O Hf Hf Hf Hf O Hf Hf O O Hf O O Hf O O O O O O Hf Hf O Hf O O O O O Hf Hf Hf O O Hf O Hf O O Hf O O O O O Na Na Ti O O O Ti O Ti O O O Na Ti Na O", "tags": "101101000001100010010001011001010111111110001101100101011110111010010001211112222122122111112211122211121112211212122121211121121212222212211222111111111111111111", "positions_angstrom": [[2.268, 6.189, 10.654], [8.428, 9.501, 7.632], [1.275, 2.624, 9.772], [9.99, 7.767, 15.968], [6.46, 1.243, 6.156], [10.273, 9.812, 14.427], [7.334, 5.438, 5.873], [0.918, 10.482, 6.67], [5.293, 10.36, 8.4], [8.407, 6.592, 6.331], [3.147, 2.494, 6.239], [10.136, 7.492, 13.197], [7.494, 8.446, 11.534], [2.041, 4.934, 6.209], [6.105, 4.55, 8.122], [6.341, 0.931, 7.748], [5.054, 10.249, 9.97], [0.314, 2.493, 8.482], [7.405, 8.448, 8.328], [2.061, 10.353, 10.005], [0.814, 1.424, 7.392], [8.409, 8.034, 5.5], [5.873, 8.886, 7.939], [4.791, 5.356, 10.272], [0.693, 5.272, 7.077], [5.128, 10.223, 11.576], [5.592, 1.212, 12.026], [3.574, 0.929, 6.284], [9.287, 2.164, 8.876], [5.274, 2.692, 9.796], [3.861, 0.274, 7.76], [3.643, 9.913, 12.17], [2.281, 0.068, 5.772], [0.738, 9.593, 9.441], [0.149, 8.222, 14.589], [0.221, 4.14, 13.571], [9.376, 5.055, 13.19], [0.912, 6.57, 9.898], [9.02, 1.187, 10.184], [9.445, 6.394, 12.278], [2.258, 0.032, 11.6], [7.872, 6.982, 7.823], [10.147, 10.115, 5.721], [5.003, 0.852, 5.486], [6.037, 8.95, 12.035], [0.636, 8.127, 10.046], [0.218, 3.897, 7.741], [6.371, 2.235, 10.963], [2.194, 1.579, 12.035], [9.927, 5.966, 6.306], [1.153, 6.205, 8.304], [7.892, 6.899, 11.975], [7.592, 0.254, 5.495], [4.489, 0.939, 15.926], [3.555, 4.084, 8.249], [8.551, 9.47, 12.17], [3.732, 5.983, 12.817], [0.752, 3.82, 12.069], [1.809, 2.944, 11.271], [6.264, 4.364, 6.491], [3.508, 5.395, 11.33], [9.851, 10.345, 9.765], [3.168, 3.806, 11.285], [4.898, 4.13, 9.163], [7.416, 1.135, 10.279], [6.743, 2.852, 6.041], [3.355, 4.049, 6.624], [9.358, 4.19, 16.176], [0.94, 9.397, 7.874], [4.732, 4.597, 5.935], [8.635, 9.6, 6.023], [7.547, 8.421, 9.925], [4.539, 9.494, 21.699], [5.642, 2.506, 17.667], [9.613, 1.489, 11.677], [5.802, 4.205, 19.566], [9.62, 4.282, 18.202], [7.308, 0.748, 23.459], [2.01, 9.492, 21.493], [0.768, 2.494, 23.081], [7.308, 7.75, 23.47], [0.633, 7.964, 19.18], [7.308, 4.243, 23.465], [4.864, 4.248, 23.507], [4.406, 0.641, 18.024], [4.864, 7.742, 23.51], [4.543, 2.496, 21.694], [4.299, 3.929, 15.925], [5.882, 0.727, 19.469], [5.556, 5.988, 17.82], [3.041, 5.948, 17.89], [3.06, 9.47, 17.734], [6.013, 2.495, 23.088], [9.786, 9.494, 21.702], [4.328, 4.309, 18.084], [9.242, 1.037, 16.106], [6.939, 2.507, 19.431], [4.866, 0.747, 23.51], [7.259, 6.003, 21.51], [6.011, 9.494, 23.091], [1.757, 7.907, 14.496], [3.182, 7.73, 19.796], [9.487, 0.907, 18.072], [0.763, 5.995, 23.084], [1.735, 2.484, 19.36], [1.927, 9.477, 19.41], [8.246, 2.568, 17.919], [3.425, 7.744, 21.979], [6.007, 5.995, 23.091], [8.348, 4.258, 19.875], [8.629, 9.483, 17.972], [8.672, 7.746, 21.992], [3.184, 0.707, 19.816], [7.258, 9.496, 21.506], [6.944, 5.992, 19.402], [4.542, 5.996, 21.691], [10.12, 4.248, 23.512], [0.667, 0.525, 19.198], [2.061, 7.748, 23.457], [8.377, 0.801, 19.848], [9.788, 5.998, 21.698], [1.702, 5.978, 19.361], [7.055, 9.439, 19.335], [5.602, 9.388, 17.759], [3.428, 4.246, 21.976], [8.37, 7.713, 19.831], [3.092, 2.476, 17.903], [2.014, 2.497, 21.493], [5.84, 7.744, 19.6], [2.061, 4.242, 23.45], [4.427, 7.658, 18.072], [3.43, 0.745, 21.976], [8.676, 4.247, 21.99], [10.121, 0.746, 23.51], [9.79, 2.498, 21.698], [0.766, 9.492, 23.083], [0.312, 5.902, 17.883], [8.678, 0.746, 21.988], [2.061, 0.742, 23.447], [8.27, 5.992, 17.905], [9.543, 7.558, 17.919], [2.012, 6.001, 21.497], [10.119, 7.743, 23.514], [7.263, 2.5, 21.504], [0.327, 2.578, 17.856], [1.406, 4.921, 14.399], [3.444, 9.418, 15.234], [6.975, 4.575, 13.427], [2.824, 6.369, 14.479], [7.06, 3.533, 11.503], [3.126, 4.244, 19.815], [0.628, 4.228, 19.699], [5.387, 2.518, 15.83], [7.006, 2.794, 14.952], [8.806, 2.661, 15.505], [10.213, 2.733, 14.196], [3.932, 7.045, 15.606], [10.093, 6.025, 10.782], [7.763, 5.09, 9.971], [9.912, 10.48, 12.776], [1.791, 3.148, 16.01], [0.971, 9.794, 12.203]]}, "structure_after_r2SCAN": {"cell_angstrom": [10.5, 10.5, 29.0], "elements": "O O O O Si O O Si Si Si O O Si O O O O Si Si O O O O O Si Si O Si O O O O O Si Si Si O Si Si Si Si O O O O O O Si O O O O O O O O O O Si Si Si O O Si O O Si O O O Si O O O O O Hf O O Hf O O O O Hf O O O O O O O Hf O Hf O Hf O O Hf O O Hf Hf Hf Hf O Hf Hf O O Hf O O Hf O O O O O O Hf Hf O Hf O O O O O Hf Hf Hf O O Hf O Hf O O Hf O O O O O Na Na Ti O O O Ti O Ti O O O Na Ti Na O", "tags": "101101000001100010010001011001010111111110001101100101011110111010010001211112222122122111112211122211121112211212122121211121121212222212211222111111111111111111", "positions_angstrom": [[2.326, 6.355, 10.629], [8.428, 9.501, 7.632], [1.347, 2.474, 9.691], [9.706, 7.187, 15.268], [6.46, 1.243, 6.156], [10.695, 9.444, 14.508], [7.334, 5.438, 5.873], [0.918, 10.482, 6.67], [5.293, 10.36, 8.4], [8.407, 6.592, 6.331], [3.147, 2.494, 6.239], [10.492, 7.38, 12.723], [7.616, 8.467, 11.564], [2.041, 4.934, 6.209], [6.105, 4.55, 8.122], [6.341, 0.931, 7.748], [5.052, 10.238, 9.966], [0.314, 2.493, 8.482], [7.405, 8.448, 8.328], [2.034, 10.222, 10.074], [0.814, 1.424, 7.392], [8.409, 8.034, 5.5], [5.873, 8.886, 7.939], [4.843, 5.418, 10.224], [0.693, 5.272, 7.077], [5.166, 10.177, 11.565], [5.591, 1.186, 12.024], [3.574, 0.929, 6.284], [9.287, 2.164, 8.876], [5.275, 2.696, 9.799], [3.861, 0.274, 7.76], [3.669, 9.829, 12.145], [2.281, 0.068, 5.772], [0.696, 9.562, 9.448], [0.277, 7.853, 14.277], [0.192, 3.898, 13.392], [9.454, 4.942, 13.001], [0.926, 6.579, 9.865], [9.003, 1.16, 10.188], [9.552, 6.268, 12.075], [2.29, 0.069, 11.628], [7.872, 6.982, 7.823], [10.147, 10.115, 5.721], [5.003, 0.852, 5.486], [6.104, 8.926, 12.018], [0.496, 8.098, 10.032], [0.218, 3.897, 7.741], [6.376, 2.233, 10.959], [2.56, 1.641, 11.885], [9.927, 5.966, 6.306], [1.153, 6.205, 8.304], [8.018, 6.875, 11.906], [7.592, 0.254, 5.495], [4.224, 0.58, 15.096], [3.555, 4.084, 8.249], [8.618, 9.428, 12.367], [3.688, 5.745, 12.781], [0.785, 3.673, 11.899], [1.922, 2.899, 11.125], [6.264, 4.364, 6.491], [3.514, 5.435, 11.224], [9.834, 10.344, 9.729], [3.152, 3.89, 10.978], [4.898, 4.13, 9.163], [7.389, 1.132, 10.246], [6.743, 2.852, 6.041], [3.355, 4.049, 6.624], [8.984, 3.93, 15.377], [0.94, 9.397, 7.874], [4.732, 4.597, 5.935], [8.635, 9.6, 6.023], [7.606, 8.463, 9.932], [4.344, 8.999, 20.841], [5.449, 2.099, 16.786], [9.5, 1.353, 11.713], [5.631, 3.664, 18.794], [9.46, 3.8, 17.378], [7.113, 0.253, 22.601], [1.815, 8.997, 20.635], [0.573, 1.999, 22.223], [7.113, 7.255, 22.613], [0.468, 7.472, 18.362], [7.113, 3.748, 22.607], [4.67, 3.753, 22.65], [4.227, 0.19, 17.19], [4.67, 7.247, 22.652], [4.349, 2.001, 20.836], [4.074, 3.632, 15.106], [5.692, 0.299, 18.655], [5.337, 5.459, 17.116], [2.811, 5.448, 16.856], [2.94, 9.024, 16.932], [5.818, 2.0, 22.23], [9.592, 8.999, 20.844], [4.155, 3.821, 17.306], [8.914, 0.557, 14.968], [6.781, 2.018, 18.562], [4.671, 0.252, 22.652], [7.064, 5.508, 20.652], [5.817, 8.999, 22.233], [1.787, 7.263, 14.503], [2.987, 7.195, 18.925], [9.312, 0.331, 17.038], [0.568, 5.5, 22.226], [1.496, 1.938, 18.484], [1.762, 8.972, 18.556], [8.063, 2.018, 16.926], [3.23, 7.25, 21.121], [5.813, 5.5, 22.233], [8.186, 3.694, 19.006], [8.413, 8.987, 17.077], [8.477, 7.251, 21.134], [2.966, 0.232, 18.973], [7.063, 9.001, 20.648], [6.727, 5.504, 18.599], [4.347, 5.502, 20.833], [9.925, 3.753, 22.654], [0.475, -0.016, 18.189], [1.866, 7.253, 22.599], [8.252, 0.35, 18.896], [9.593, 5.503, 20.84], [1.569, 5.494, 18.478], [6.882, 8.994, 18.484], [5.473, 9.008, 16.925], [3.233, 3.751, 21.118], [8.193, 7.265, 19.02], [2.901, 1.996, 17.097], [1.82, 2.002, 20.635], [5.711, 7.309, 18.74], [1.866, 3.747, 22.592], [4.306, 7.264, 17.204], [3.235, 0.25, 21.118], [8.481, 3.752, 21.133], [9.926, 0.251, 22.652], [9.596, 2.003, 20.84], [0.572, 8.997, 22.225], [0.102, 5.414, 17.112], [8.483, 0.251, 21.13], [1.866, 0.248, 22.589], [8.059, 5.497, 17.146], [9.334, 7.056, 17.189], [1.817, 5.506, 20.639], [9.924, 7.248, 22.657], [7.068, 2.006, 20.646], [0.094, 2.069, 16.924], [1.384, 4.497, 14.301], [3.464, 8.95, 14.357], [7.037, 4.782, 13.37], [2.892, 5.796, 14.509], [7.052, 3.543, 11.497], [2.948, 3.833, 18.958], [0.473, 3.694, 18.829], [5.109, 2.166, 14.947], [6.758, 2.573, 14.253], [8.468, 2.36, 14.838], [10.301, 2.361, 13.879], [4.186, 6.833, 15.205], [10.127, 5.842, 10.578], [7.667, 5.153, 9.929], [9.815, 10.617, 13.167], [1.795, 2.299, 15.143], [0.98, 10.202, 12.417]]}, "run_times": ["melt and quench of 2 cells with the learned potential PET-MAD, 64 runs (162 atoms): 1,758 to 5,861 s each on 4 vCPUs (AMD EPYC, Intel Xeon).", "r²SCAN relaxation, 127 runs (162 atoms): 90 to 885 s each on 16 vCPUs (AMD EPYC, Intel Xeon).", "HSE06 single point, 4 runs (162 atoms): 445 to 780 s each on 16 vCPUs (AMD EPYC, Intel Xeon)."]}